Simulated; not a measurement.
{"formula": "Sb2S3", "space_group": "Pnma", "property": "point defect", "of": {"defect": "Mg on Sb's site", "site": ["Sb", "4c", 0.3525, 0.25, 0.9652]}, "method": {"name": "HSE06 supercell at one k-point, with the atoms relaxed from where r²SCAN+rVV10 left them after a search in PBEsol, and corrected for its size, with r²SCAN+rVV10's changes of energy in a larger supercell of 120 atoms", "program": "VASP 6.6.1, with our DFT code for the band gap and the permittivities, and pydefect 0.10.1 for the correction", "known_error": "Only two deep acceptors' levels were checked, which were 0.06 and 0.13 eV deeper than measured; those tests had no larger supercell and no relaxation in the hybrid."}, "notes": ["This Mg has no valence electron left to give once the defect's charge is −1, so at +1 the further holes are on the host's atoms. Only the nearest neighbours are listed, so longer bonds may be left out. An element's sites are numbered in the order in which the structure lists them.", "The remaining notes are on the crystal's structure and ground state.", "The gap in r²SCAN+rVV10 is typically 20 to 30% too narrow, by our tests."], "caution": "Some of these results are doubtful; see the notes after them.", "structure": {"cell": {"a": 11.472, "b": 3.841, "c": 11.215}, "sites": [["Sb", "4c", 0.029, 0.25, 0.1734], ["Sb", "4c", 0.3525, 0.25, 0.9652], ["S", "4c", 0.0496, 0.25, 0.6224], ["S", "4c", 0.2048, 0.25, 0.3092], ["S", "4c", 0.376, 0.25, 0.5607]], "relaxed_in": "r²SCAN+rVV10", "starting_structure": "a measured one from the Crystallography Open Database"}, "values": {"host_band_gap_eV": 1.83, "stable_charges": null, "transition_levels": [{"charges": "+1/-1", "above_valence_band_eV": null, "below_conduction_band_eV": null}]}, "ground_state": {"method": "r²SCAN+rVV10", "program": "our DFT code", "energy_above_hull_meV_per_atom": 0, "magnetic_order": "none"}, "notes_on_the_results": {"notes": ["Charges from +1 to −1 were calculated, in a supercell of 60 atoms whose images lie 11.2 Å apart. There, at one mean-value k-point, away from Γ, VASP relaxed 27 defect structures with PBEsol, and then, with r²SCAN+rVV10, the best at each charge that the defect held. A relaxation stops, often at its first step in the second functional, once it is predicted to gain under 4 meV more in the first or 8 meV in the second, and that gain is counted. One that runs out of steps may have up to 50 meV left. The size correction (after Kumagai and Oba) uses a static permittivity of 11 to 124 by axis. Each of two sites of Sb had its own search through the charges. The numbers here are for the site Sb2, on which the defect costs least in PBEsol at a charge of −1.", "VASP then relaxed the perfect cell and three of the defect's structures in HSE06, on the same lattice but without dispersion forces. The perfect cell's atoms moved by up to 0.04 Å, which gained 0.26 eV, and the defect's structures were given the same moves beforehand. The valence-band top is the perfect cell's highest level, moved by r²SCAN's step from its k-point to the true top. The gap of 1.83 eV is HSE06's by our DFT code on r²SCAN's structure, plus the 0.01 eV by which relaxing widened it at the cell's k-point. These values leave out spin–orbit coupling, which narrows the ground state's gap by 0.05 eV.", "With r²SCAN+rVV10, VASP also relaxed the states that are stable or nearly so in a larger supercell, of 120 atoms whose images lie 16.0 Å apart, and corrected them likewise. That changed their energies by +0.04 eV at +1 and +0.02 eV at −1. HSE06 wasn't run in that cell, and its energies at those charges are given the same changes.", "As the Fermi level rises through the gap, the defect's charge seems to go from +1 to −1. (+1/−1) isn't settled: at a charge of 0, the search for a trapped hole found only one that has at most a quarter of its orbital on any one atom, and whose depth this method can't give. Whatever that state's energy, the charges +1 and −1 cross 0.44 eV above the valence-band top and 1.39 eV below the conduction-band bottom, so the acceptor level is at least that deep. The charge of +1 may not be stable at all, since the state at a charge of 0 may lie lower.", "Counting from the valence-band top, the study from r²SCAN+rVV10's energies, in HSE06's gap of 1.82 eV on r²SCAN's structure, has (+1/−1) unsettled at 0.28 eV.", "At a charge of −1, it has 5 S at 2.45 to 2.61 Å, where Sb had 5 S at 2.43 to 2.82 Å, and lies 0.3 Å off the site. At a charge of +1, it has 5 S at 2.47 to 2.64 Å, where Sb had 5 S at 2.43 to 2.82 Å (of which 1 S is now 3.34 Å away), and lies 0.8 Å off the site, and one S atom has moved 1.0 Å towards the defect's site, and two S have formed a bond of 2.07 Å.", "The defect's own relaxation in HSE06 gained 0.08 eV at +1 and 0.03 eV at −1.", "The levels on the other site are only for information, and are from r²SCAN+rVV10's energies in the first supercell, counted from HSE06's valence-band top. On Sb1 it costs 0.16 eV more in mid-gap, and has (+1/−1) at 0.44 eV.", "These further numbers aren't settled. A state at a charge of 0 isn't counted, since a carrier is held only weakly or loosely, and a distortion that wasn't calculated might trap it. If it is counted, then by HSE06's own states, at +1, 0 and −1, (0/−1) lies 0.80 eV inside the valence band, and the uncounted state at a charge of 0 misses being stable by 1.24 eV.", "The remaining notes are on the crystal's structure and ground state.", "Only estimates put some other structures of this formula higher, so one may still be lower. They rest partly on a stored DFT result in ABINIT's r²SCAN, shifted by a fit to the scale of our DFT code's r²SCAN+rVV10, and partly on a structure that a learned potential relaxed, and DFT didn't."]}, "run_times": {"this_property": ["Our DFT code, r²SCAN single point, 2 runs (20 atoms): 10 s (20 k-points) and 14 s (90 k-points) on 4 vCPUs.", "Our DFT code, r²SCAN single point with band energies, 6 runs (20 atoms): from 13 s (48 k-points, bands at 4 k-points) to 35 s (20 k-points, bands at 16 k-points) on 4 vCPUs, summing to 2.1 min.", "Our DFT code, HSE06 single point with band energies (20 atoms, 32 k-points, bands at 2 k-points): 1.9 min on 32 vCPUs (AMD EPYC).", "Our DFT code, r²SCAN DFPT Γ-point phonons, permittivity and Born charges with their ground state (20 atoms, 32 k-points, further k-points of its own for the field's response): 2.3 min on 16 vCPUs (AMD EPYC).", "Our DFT code, r²SCAN DFPT Γ-point phonons with their ground state (20 atoms, 126 k-points): 2.0 min on 16 vCPUs (AMD EPYC).", "pydefect, finite-size charge corrections, 35 runs: 2 to 5 s each on 4 vCPUs, summing to 96 s.", "Its runs, timed or not, include those on the perfect crystal, and the semilocal search for the defect's structures."]}}